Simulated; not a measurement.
{"film": "amorphous Ga–Zn oxide (Ga:Zn = 1:1)", "defect": "one added H", "method": "Plane-wave PAW DFT in VASP 6.6.1, with the potentials In_d, Ga_d_GW, Zn, O and H, at 450 eV, in a periodic amorphous cell of about 72 metal atoms, made self-consistent at the one k-point (¼, ¼, ¼). Each run begins with a rough one in PBEsol, which in a charged cell gives a BRMIX warning, as it starts from neutral atoms. Every run is a single point at a structure that r²SCAN relaxed in our DFT code, in a cell that a learned potential had quenched. A defect's structure is a minimum from a search about one site. It needn't be the lowest there, nor its charge the stable one. The cell has one defect for about 100 O, and a uniform background cancels any charge. Its O are matched to the perfect film's by the least movement, which also names any vacant site, and a distance from the defect is from the nearest of that site and its H. The O K edge is the absorption of X-rays by one O's 1s electron, in the dipole approximation, as the mean of three polarisations. The cell is made self-consistent, without spin, with a whole 1s electron or half of one taken from that O and from the cell, in the meta-GGA r²SCAN or LAK. With that density held, the empty levels are found at four special k-points. A line's energy is its level, plus the cost in total energy of the whole hole in the same functional, plus one constant for each method, which puts crystalline ZnO's highest peak at 537.6 eV, the median of seven published spectra, which span 1.1 eV. Lines are Gaussians, 1 eV wide at half height, and there are no vibrations or excitations of a second electron. Everything is for 528 to 548 eV. The edge is where the cross-section first reaches 0.25 Mb, the mean energy is weighted by it, and a peak is a maximum that stands out by 3% of the highest. An initial-state shift is the depth of r²SCAN's 1s level with no hole, less the mean in the perfect cell. For that, the levels of the half of the atoms that lie furthest from the defect are aligned with the perfect cell's. The O is the hydroxyl's, or at a vacancy the one within 4 Å whose level the vacancy changes most, up or down. It's compared with the O at the same site of the perfect film. A film's spectrum would be the mean over all its O. The initial-state shifts aren't corrected for the charged defect's periodic images or background. In, Ga and Zn count as bonded to O within 2.65, 2.35 and 2.5 Å, and to H within 2.45, 2.2 and 2.25, and H to O within 1.3.", "film's_making": "The film is modelled by 8 cubic, periodic and stoichiometric cells of 162 atoms, with no surface and no hydrogen of their own. A learned potential cooled each from a melt, at 10 K/ps from 1,900 to 700 K, at no pressure. r²SCAN relaxed the cells to zero pressure, though a cube keeps a shear stress of about 1 GPa, and aged them: it put a vacancy (neutral, and +2) or a proton at each O, or a hydride beside each metal atom, relaxed, undid that and relaxed again, and kept any form that was over 0.04 eV lower with no O–O or metal–metal bond. A wider search can still find lower ones. A sputtered or ALD film isn't made so, and its structure may differ.", "known_errors": "At three sites in r²SCAN with a whole hole, a 3×3×3 mesh in place of the four k-points changed the cross-section by 1% on average, and moved the edge and peaks by at most 0.1 eV, though a faint peak can come or go. No larger cell was tried, and no second code has repeated a spectrum.", "lab_check": "Six measured peaks of crystalline β-Ga₂O₃, In₂O₃ and Mg(OH)₂ were compared with our nearest ones. On the scale that we had fixed beforehand, from the highest peaks of ZnO and MgO, r²SCAN's with a whole hole were 1.0 eV off on average, or 30% of the peaks' spacing, which misses our bar of 15%. That matched different peaks of MgO, so after seeing the spectra we set the scale here on ZnO alone. On it the miss is 0.5 eV (15%) with a whole hole in either functional, which is no fresh test. Half a hole does as well on the oxides, but gives no separate first peak in the hydroxide. The heights weren't checked, and we found no measured spectrum of a film like these or of a defect.", "series": "O K edges: added H atoms in amorphous Ga–Zn oxide (Ga:Zn = 1:1)", "cell": {"name": "cell 8, site 161", "atoms_with_no_defect": "Ga36 Zn36 O90", "side_Å": 12.65, "film's_density_g/cm³": 5.17}, "charge": "+1", "hydrogen_is": "a hydroxyl", "atoms_within_4_Å_of_the_defect_or_described_below,_by_their_numbers_in_this_cell,_xyz_in_Å": "H 162: 0.00 0.00 0.00; O 76: -0.11 -0.94 0.33; O 140: 0.26 1.57 -0.41; Ga 3: 1.52 -1.42 1.14; Zn 69: -1.33 1.60 -1.50; Ga 13: -1.79 -1.77 -0.71; Zn 60: 0.33 2.15 1.45; O 118: -1.62 -0.46 -2.05; Zn 48: 1.43 1.21 -1.94; O 146: -0.91 1.08 2.72; O 161: 2.99 -0.23 1.00; Zn 52: -2.11 -0.48 2.35; O 95: 2.58 -0.29 -1.93; O 82: -2.90 -1.40 0.74; O 110: 2.11 -2.80 0.06; O 93: 1.66 1.48 2.74; O 112: 0.12 1.14 -3.42; O 141: 0.87 -2.34 2.64; Ga 2: -0.58 -0.53 -3.63; O 155: -1.05 -3.48 -0.82; Ga 11: 3.90 -0.40 -0.64; Zn 53: 0.87 3.76 -0.92; Ga 25: 0.72 -3.89 -0.48", "about_this_form": ["The perfect film here is a lower form of the cell, to which the search for this defect led."], "O": "atom 76", "is": "a hydroxyl's O", "neighbours_(and_how_many_O_each_metal_has)": "Ga at 1.89 Å (4 O), Ga at 2.15 Å (5 O); H at 0.999 Å", "from_the_defect_Å": 1.0, "in_the_perfect_film": "Ga at 1.79 Å (4 O), Ga at 1.80 Å (4 O)", "moved_from_there_Å": 0.27, "initial-state_shift_in_r²SCAN_eV": 0.71, "of_which_the_change_from_the_perfect_film_eV": 1.4, "absorption_in_the_perfect_film": {"cross-section_in_Mb_at_every_0.5_eV_from_528_eV": {"r²SCAN, whole hole": "0.00 0.00 0.00 0.00 0.00 0.02 0.08 0.18 0.40 0.66 0.72 0.68 0.67 0.75 0.78 0.76 0.82 0.89 0.88 0.81 0.73 0.71 0.75 0.72 0.60 0.50 0.45 0.39 0.33 0.30 0.28 0.28 0.30 0.35 0.39 0.36 0.33 0.34 0.41 0.44 0.40", "r²SCAN, half a hole": "0.00 0.00 0.00 0.00 0.01 0.03 0.09 0.20 0.38 0.53 0.60 0.61 0.67 0.75 0.75 0.73 0.84 0.93 0.94 0.98 0.98 0.96 1.01 0.97 0.82 0.71 0.63 0.54 0.46 0.38 0.34 0.33 0.37 0.43 0.43 0.39 0.39 0.44 0.48 0.46 0.40", "LAK, whole hole": "0.00 0.00 0.00 0.00 0.00 0.03 0.08 0.19 0.42 0.66 0.70 0.68 0.69 0.76 0.77 0.73 0.78 0.85 0.82 0.75 0.69 0.69 0.73 0.72 0.60 0.49 0.44 0.38 0.32 0.29 0.28 0.28 0.30 0.35 0.39 0.36 0.31 0.33 0.39 0.42 0.38"}, "peaks_in_eV_(and_Mb)": {"r²SCAN, whole hole": "532.9 (0.72), 536.6 (0.90), 539.1 (0.75), 545.0 (0.39), 547.4 (0.44)", "r²SCAN, half a hole": "534.7 (0.76), 539.1 (1.01), 544.7 (0.44), 547.1 (0.48)", "LAK, whole hole": "532.9 (0.70), 534.7 (0.78), 536.6 (0.85), 539.2 (0.74), 545.0 (0.39), 547.4 (0.42)"}, "edge_eV": {"r²SCAN, whole hole": 531.71, "r²SCAN, half a hole": 531.64, "LAK, whole hole": 531.67}, "mean_energy_eV": {"r²SCAN, whole hole": 538.53, "r²SCAN, half a hole": 538.91, "LAK, whole hole": 538.5}}, "absorption_with_the_defect": {"cross-section_in_Mb_at_every_0.5_eV_from_528_eV": {"r²SCAN, whole hole": "0.00 0.00 0.00 0.00 0.00 0.00 0.00 0.00 0.02 0.08 0.19 0.38 0.57 0.61 0.62 0.72 0.81 0.80 0.76 0.79 0.91 1.04 1.15 1.31 1.45 1.34 0.89 0.60 0.49 0.42 0.40 0.41 0.37 0.32 0.32 0.33 0.37 0.38 0.35 0.35 0.39", "r²SCAN, half a hole": "0.00 0.00 0.00 0.00 0.00 0.00 0.00 0.00 0.02 0.07 0.18 0.36 0.47 0.51 0.56 0.66 0.72 0.73 0.69 0.69 0.77 0.85 0.86 0.83 1.01 1.49 1.70 1.44 1.05 0.81 0.74 0.64 0.52 0.46 0.44 0.45 0.47 0.43 0.41 0.44 0.46", "LAK, whole hole": "0.00 0.00 0.00 0.00 0.00 0.00 0.00 0.00 0.02 0.07 0.18 0.35 0.55 0.60 0.62 0.72 0.83 0.82 0.76 0.77 0.88 1.01 1.13 1.28 1.38 1.29 0.90 0.61 0.50 0.42 0.39 0.41 0.38 0.34 0.32 0.33 0.36 0.38 0.35 0.34 0.37"}, "peaks_in_eV_(and_Mb)": {"r²SCAN, whole hole": "536.1 (0.82), 540.1 (1.46)", "r²SCAN, half a hole": "536.3 (0.74), 540.9 (1.71)", "LAK, whole hole": "536.2 (0.85), 540.1 (1.39), 546.4 (0.38)"}, "edge_eV": {"r²SCAN, whole hole": 533.19, "r²SCAN, half a hole": 533.19, "LAK, whole hole": 533.25}, "mean_energy_eV": {"r²SCAN, whole hole": 539.58, "r²SCAN, half a hole": 540.31, "LAK, whole hole": 539.6}}, "change_from_the_perfect_film_eV": {"edge": {"r²SCAN, whole hole": 1.48, "r²SCAN, half a hole": 1.55, "LAK, whole hole": 1.59}, "mean energy": {"r²SCAN, whole hole": 1.04, "r²SCAN, half a hole": 1.4, "LAK, whole hole": 1.1}}, "run_times": ["r²SCAN ground state, with core levels and field gradients, in VASP, 2 runs (162 to 163 atoms): 559 to 736 s each on 16 vCPUs (AMD EPYC, Intel Xeon).", "r²SCAN single point with a core hole, and its absorption at that density, in VASP, 2 runs (162 to 163 atoms): 1,602 to 1,900 s each on 16 vCPUs (AMD EPYC, Intel Xeon).", "r²SCAN single point with half a core hole, and its absorption at that density, in VASP, 2 runs (162 to 163 atoms): 1,783 to 1,882 s each on 16 vCPUs (AMD EPYC).", "LAK single point with a core hole, and its absorption at that density, in VASP, 2 runs (162 to 163 atoms): 1,352 to 2,240 s each on 16 vCPUs (AMD EPYC, Intel Xeon).", "LAK ground state, with core levels and field gradients, in VASP, 2 runs (162 to 163 atoms): 1,051 to 1,475 s each on 16 vCPUs (AMD EPYC)."]}